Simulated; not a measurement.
{"formula": "YZnIn", "space_group": "P6_3mc", "property": "orbital make-up of the electronic states", "method": {"name": "r²SCAN, with Löwdin's projections of the states", "program": "our DFT code", "known_error": "In our tests on 61 crystals, our DFT code and VASP agreed within 0.05 eV on a centre and 1 point on a share nine times in ten, but another choice of orbitals often changes a share by 10 to 60% of itself, and typically moves a centre by 0.1 eV, or by 0.3 for an early metal's d and 0.7 for a metal's p."}, "notes": ["Our DFT code projects the states on free atoms' orbitals, made orthogonal by Löwdin's method, and our own script averages over energy, so counts and shares are approximate.", "A shell's centre is the mean energy of the middle 80% of its filled states, over all its element's atoms, and its marks are the means around their 10% and 90% points. Its count includes its share of the bonds, so a formally empty shell has one too.", "In our tests against measurement (in arXiv:1505.05245 and arXiv:2007.11150), r²SCAN put the d states of Zn and Cd 1.6 to 3.2 eV too high.", "Energies are from the Fermi level, and states are counted down to −17 eV. A shell may have gaps between its marks, so its centre is a mean and needn't be a level. Weight in a distant band can pull a mark far out, and the centre too.", "Densities of states are of both spins, and are converged to about 5%, except beside narrow peaks and in dips. Those at the Fermi level are averaged over about 0.1 eV, so beside a steep edge they take in its tail.", "The rest of the states lies in shells that aren't named, such as most elements' outer s, or in no orbital, as between the atoms. Most metals' empty p shells aren't projected on, so their neighbours' counts and shares take in part of that weight.", "The d shell of Y is wide enough to take in part of the neighbours' states, so its weight in the filled states and at the Fermi level can be too high.", "These states are calculated without spin–orbit coupling, which would split In 5p."], "structure": {"cell": {"a": 4.618, "c": 7.343}, "sites": [["Y", "2a", 0, 0, 0], ["Zn", "2b", "1/3", "2/3", 0.1923], ["In", "2b", "1/3", "2/3", 0.776]], "relaxed_in": "r²SCAN", "starting_structure": "a guess, made by putting other elements into another crystal's structure, and relaxing or resizing it with learned potentials"}, "values": {"filled_shells": {"Y 4d": {"electrons_per_atom": 2.3, "centre_eV": -2.14, "lower_mark_eV": -6.0, "upper_mark_eV": -0.5}, "Zn 3d": {"electrons_per_atom": 9.9, "centre_eV": -7.48, "lower_mark_eV": -7.7, "upper_mark_eV": -7.3}, "In 5s": {"electrons_per_atom": 1.3, "centre_eV": -6.07, "lower_mark_eV": -8.0, "upper_mark_eV": -3.1}, "In 5p": {"electrons_per_atom": 2.9, "centre_eV": -2.19, "lower_mark_eV": -5.6, "upper_mark_eV": -0.8}}, "states_at_the_fermi_level_per_eV_per_atom": 0.14, "mean_states_per_eV_per_atom_in_ranges_from_the_fermi_level": {"−1.5 to 0 eV": 0.58, "−0.3 to 0 eV": 0.13, "0 to 0.3 eV": 0.17, "0 to 1.5 eV": 0.4}, "shares_at_the_fermi_level_percent": {"Y 4d": 64, "In 5p": 23, "Zn 3d": 1, "In 5s": 1, "the rest": 11}, "states_at_the_fermi_level_per_eV_per_atom_of_its_element": {"Y 4d": 0.26, "Zn 3d": 0.005, "In 5s": 0.003, "In 5p": 0.095}}, "ground_state": {"method": "r²SCAN", "program": "our DFT code", "energy_above_hull_meV_per_atom": 0, "magnetic_order": "none"}, "notes_on_the_results": {"notes": ["Within 1.5 eV of the Fermi level the density of states, per eV and atom and averaged over about 0.1 eV, is highest (0.96) at −1.15 eV. It stays above half of that from −1.93 to −0.63 eV, which reaches beyond those 1.5 eV. Within 1.5 eV of the Fermi level it is lowest (0.12) at −0.10 eV."]}, "run_times": {"this_property": ["Our DFT code, r²SCAN single point with density of states (6 atoms, 405 k-points, 2,601-point k-mesh for the density of states): 46 s on 4 vCPUs (AMD EPYC)."]}}